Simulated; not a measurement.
{"formula": "TlAgTe", "space_group": "Pnma", "property": "large polarons", "method": {"name": "r²SCAN+rVV10, by Fröhlich's model and Feynman's solution of it, from the band masses, the Born charges and the vibrations at Γ, with the response to a field in r²SCAN", "program": "dft", "known_error": "In our tests on six simple semiconductors and halides, the electrons' coupling lay within 20% of the value that follows from measurements in five (listed by Devreese, arXiv:cond-mat/0004497) and was half of it in CuCl (whose measured phonon we took from memory), and holes, edges of d or f bands and compounds of Pb, Bi or Po weren't tested."}, "notes": ["Spin–orbit coupling is left out. Where an edge is made of the levels of Tl or Te, other than s levels, it can change that carrier's mass severalfold, and the other values change with the mass.", "Masses are in electron masses, at the polar phonons' energy from each band edge, and α is the Fröhlich coupling. The model leaves out short-range forces, which can trap a carrier whatever its α.", "Here k is in the reciprocal vectors of the cell that is given.", "The remaining notes are on the crystal's structure and ground state.", "r²SCAN+rVV10 puts Cu's and Ag's filled d levels too high, so such a compound's gap is typically 0.6 to 1.1 eV too narrow, and can close.", "With spin–orbit coupling a gap in r²SCAN+rVV10 is usually too narrow, so it needn't be nearer the real one than the gap without."], "caution": "Some of these results are doubtful; see the notes after them.", "structure": {"cell": {"a": 8.696, "b": 4.885, "c": 7.823}, "sites": [["Tl", "4c", 0.0144, 0.25, 0.1761], ["Ag", "4c", 0.335, 0.25, 0.916], ["Te", "4c", 0.1842, 0.25, 0.6013]], "relaxed_in": "r²SCAN+rVV10", "starting_structure": "a measured one from the Crystallography Open Database"}, "values": {"electron_frohlich_coupling": null, "electron_polaron_binding_meV": null, "electron_polaron_mass_m_e": null, "hole_frohlich_coupling": null, "hole_polaron_binding_meV": null, "hole_polaron_mass_m_e": null, "mean_longitudinal_polar_phonon_meV": null}, "ground_state": {"method": "r²SCAN+rVV10", "program": "dft", "energy_above_hull_meV_per_atom": 0, "magnetic_order": "none"}, "notes_on_the_results": {"notes": ["A polar vibration is so soft that the coupling depends on small errors in the forces. The lowest polar one lies at 31 cm⁻¹, and its kinetic energy is 87% Tl. Adding (2.5 meV)² to the square of each vibration's energy changes the coupling by more than our limit of 8%.", "ε∞ is 15.29 and ε₀ is 38.0, and 1/ε∞ − 1/ε₀, as a mean over directions, is 0.0389. The longitudinal polar modes that screen most lie between 7 and 16 meV. Of all this, only ε∞ counts as a value.", "Electrons, at a point near k = (0, 0.47, 0.43): the conductivity mass is 0.17, and α uses ⟨√m⟩² = 0.24. Summed over the polar modes, α is 0.68, and with a mean phonon of 11 meV the length √(ħ/2mω) is 38.1 Å. The polaron is bound by 7.5 meV, and its mass is 0.19. By direction and band, the masses run from about 0.13 to 1.6 or more, so one mass stands for them only roughly. Another valley at a point near k = (0.27, 0, 0.08), 0.08 eV further from the gap, is left out. None of these numbers for the electrons counts as a value, since they rest on that soft vibration, and since their band is so far from a parabola that the fitted conductivity mass may be far too light.", "Holes, at a point near k = (0.21, 0, 0): the conductivity mass is 0.58, and α uses ⟨√m⟩² = 0.60. Summed over the polar modes, α is 1.08, and with a mean phonon of 11 meV the length √(ħ/2mω) is 24.0 Å. The polaron is bound by 12.0 meV, and its mass is 0.72. At 0.20 Å⁻¹ from this edge the band is still within 0.04 eV of it, where even the heaviest fitted mass would put it 0.18 eV away. So the band is flatter along that way than the model takes it to be, or has another valley there, and these carriers' values are rough. Another valley at a point near k = (0, 0.42, 0), 0.08 eV further from the gap, is left out. None of these numbers for the holes counts as a value, since they rest on that soft vibration.", "With so narrow a calculated gap, ε∞ and a light band's mass can be far off, and the polarons' values with them."]}, "run_times": {"this_property": ["r²SCAN+rVV10 finite-difference Γ-point phonons with their ground state (12 atoms, 72 k-points): 61 s on 16 vCPUs (AMD EPYC).", "r²SCAN DFPT permittivity and Born charges with their ground state (12 atoms, 72 k-points, 270-point k-mesh for the density and further k-points of its own for the field's response): 2.7 min on 16 vCPUs (AMD EPYC).", "r²SCAN+rVV10 single point with band energies, 4 runs (12 atoms, 72 k-points): from 8 s (bands at 24 k-points) to 18 s (bands at 98 k-points) on 16 vCPUs (AMD EPYC), summing to 52 s.", "r²SCAN+rVV10 single point with band energies, 4 runs (12 atoms, 72 k-points): from 14 s (bands at 1 k-point) to 19 s (bands at 12 k-points) on 4 vCPUs (AMD EPYC), summing to 64 s.", "Together these used 77 vCPU-minutes."]}}